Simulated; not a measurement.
{"formula": "Ba2EuSbO6", "space_group": "Fm-3m", "property": "relaxed structure and ground state", "method": {"name": "PBE", "program": "dft", "in_general": "The crystal is relaxed with density functional theory in a plane-wave PAW code, using PBE, a GGA functional, with spin. DFT starts from a learned potential's guess (PET-MAD or PET-OMat) where that lies near the starting structure, and from the starting structure too where the guess goes far. A few collinear magnetic orders are tried wherever a moment survives, and the relaxation keeps the starting symmetry unless such an order lowers it. All this is at 0 K, for perfectly ordered crystals, without zero-point energy, spin–orbit coupling, a Hubbard U or long-range dispersion forces.", "caveats": ["The ground state's runs didn't search the filling of the open d or f shell, so a state of lower energy, perhaps with a gap, may have been missed."]}, "notes": ["Eu's 4f electrons are in the valence. Functionals often place such levels poorly, and we haven't tested PBE on them."], "caution": "Some of these results are doubtful; see the notes after them.", "structure": {"cell": {"a": 8.591}, "sites": [["Ba", "8c", 0.25, 0.25, 0.25], ["Eu", "4a", 0, 0, 0], ["Sb", "4b", 0.5, 0.5, 0.5], ["O", "24e", 0.2653, 0, 0]], "relaxed_in": "PBE", "starting_structure": "a measured one from the Crystallography Open Database", "before_relaxation": {"space_group": "Fm-3m", "cell": {"a": 8.489}, "sites": [["Ba", "8c", 0.25, 0.25, 0.25], ["Eu", "4a", 0, 0, 0], ["Sb", "4b", 0.5, 0.5, 0.5], ["O", "24e", 0.265, 0, 0]]}}, "values": {"volume_Å3_per_atom": 15.85, "density_g_per_cm3": 6.75, "formation_energy_eV_per_atom": -2.455, "band_gap_eV": 0.0, "magnetic_order": "ferromagnetic", "net_spin_moment_μB_per_formula_unit": 6.0, "largest_atomic_spin_moment_μB": 5.94}, "measured": ["Measured at an unlisted temperature: a = 8.489 Å (Zeitschrift für anorganische und allgemeine Chemie 510, 194, 1984; COD 1535913). The relaxed volume is 3.6% larger. In the measured cell, the relaxed fractional coordinates put every atom within 0.01 Å of its measured place."], "notes_on_the_results": {"notes": ["Relaxed Ba₂EuSbO₆: space group Fm-3m, 10 atoms in the primitive cell, 15.85 Å³ per atom, 6.75 g/cm³", "Neighbours: Ba has 12 O at 3.04 Å [BaO₁₂ cuboctahedron]. Eu has 6 O at 2.28 Å [EuO₆ octahedron]. Sb has 6 O at 2.02 Å [SbO₆ octahedron]. O has 1 Sb at 2.02 Å, 1 Eu at 2.28 Å and 4 Ba at 3.04 Å. The shortest Ba–Eu distance is 3.72 Å and Ba–Sb 3.72 Å.", "Formation energy: −2.455 eV per atom, from bcc Ba (space group Im-3m), bcc Eu (space group Im-3m, antiferromagnetic in PBE), rhombohedral Sb (space group R-3m) and O₂ molecules.", "A moment of about 6 μB marks Eu as trivalent, or nearly so. The real trivalent ion has no moment in its ground state, since its orbital moment, which is left out here, cancels its spin. PBE also puts its one empty majority-spin 4f level at or just above the Fermi level, which closes any real gap or makes it far too narrow.", "Magnetism: ferromagnetic, with a net moment of 6.00 μB per formula unit (μ₀M = 0.441 T). The moments within atomic spheres, whose radii are about 0.4 of each atom's shortest bond and so grow with it, are Eu 5.94, O −0.03 μB.", "This is the lowest state found from eight collinear starts. On the structure relaxed from parallel spins, rougher runs with fewer k-points give the states these energies in meV per Eu, by the share of Eu–Eu pairs that are opposed: parallel, 0; 1/4 at 6.07 Å, +12.2; half at 6.07 Å, +17.4; 2/3 at 6.07 Å, +32. With each relaxed and with the full k-points, the best other state of short period lies 15.7 meV per Eu higher. An order that turns over less often, as with two layers up and two down, or unevenly, as with one spin in four, lies closer to parallel spins, at +11.5 meV per Eu with the full k-points, but isn't counted as the best other state.", "Band gap (PBE): none, so it is a metal. The density of states at the Fermi level, averaged over about 0.1 eV, is 0.77 per eV per atom. Its spin polarisation is 100%, in favour of the majority spin. It is a half-metal: the minority spin has a gap of 3.81 eV, with the Fermi level 0.90 eV above the gap's lower edge."], "on_the_method": {"caveats": ["A moment of about 6 μB marks Eu as trivalent, or nearly so. The real trivalent ion has no moment in its ground state, since its orbital moment, which is left out here, cancels its spin. PBE also puts its one empty majority-spin 4f level at or just above the Fermi level, which closes any real gap or makes it far too narrow."]}}, "run_times": {"this_calculation": ["PBE single point, 10 runs (spin-polarised): from 6 s (10 atoms, 4×4×4 k-mesh) to 18 s (10 atoms, 8×8×8 k-mesh) on 4 vCPUs (AMD EPYC), summing to 1.8 min.", "PBE relaxation (10 atoms, 6×6×6 k-mesh, spin-polarised, 6 steps): 17 s on 4 vCPUs (AMD EPYC).", "PBE single point, 2 runs (spin-polarised, light settings): 7 s (10 atoms, 4×4×4 k-mesh) and 27 s (20 atoms, 64 k-points) on 4 vCPUs (AMD EPYC).", "PBE single point, 3 runs (spin-polarised): from 41 s (40 atoms, 64 k-points, light settings) to 1.9 min (40 atoms, 128 k-points) on 16 vCPUs (AMD EPYC), summing to 3.8 min.", "PBE relaxation, 2 runs (spin-polarised, 4 steps): 26 s (20 atoms, 108 k-points) and 4.1 min (40 atoms, 100 k-points) on 16 vCPUs (AMD EPYC).", "PBE single point with band energies, 2 runs (10 atoms, 8×8×8 k-mesh, spin-polarised): 7 s (bands at 2 k-points) and 13 s (bands at 68 k-points) on 4 vCPUs (AMD EPYC).", "Together these used 2.4 vCPU-hours."]}}